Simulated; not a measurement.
{"formula": "ThOSe", "space_group": "P4/nmm", "property": "point defect", "of": {"defect": "interstitial Se"}, "method": {"name": "DD-RSH-CAM supercell at one k-point, with the atoms held where r²SCAN left them after a search in PBEsol, and corrected for its size", "program": "VASP 6.6.1, with our DFT code for the band gap and the permittivities, and pydefect 0.10.1 for the correction"}, "notes": ["Charges from +2 to −2 were calculated, in a supercell of 48 atoms whose images lie 10.7 Å apart. There, at one mean-value k-point, away from Γ, VASP relaxed 23 defect structures with PBEsol, and then, with r²SCAN, the best at each charge that the defect held. A relaxation stops, often at its first step in the second functional, once it is predicted to gain under 4 meV more in the first or 8 meV in the second, and that gain is counted. One that runs out of steps may have up to 50 meV left. The size correction (after Kumagai and Oba) uses a static permittivity of 22 to 26 by axis.", "Only its likeliest places were calculated, so a lower one may have been missed. Only the nearest neighbours are listed, so longer bonds may be left out.", "The remaining notes are on the crystal's structure and ground state.", "The gap in r²SCAN is typically 20 to 30% too narrow, by our tests.", "With spin–orbit coupling a gap in r²SCAN is usually too narrow, so it needn't be nearer the real one than the gap without."], "caution": "Some of these results are doubtful; see the notes after them.", "structure": {"origin_choice": 2, "cell": {"a": 4.038, "c": 7.071}, "sites": [["Th", "2c", 0.25, 0.25, 0.1876], ["O", "2a", 0.75, 0.25, 0], ["Se", "2c", 0.25, 0.25, 0.6384]], "relaxed_in": "r²SCAN", "starting_structure": "a measured one from the Crystallography Open Database"}, "values": {"host_band_gap_eV": 1.77, "stable_charges": [2, 0], "further_charges_may_be_stable": true, "transition_levels": [{"charges": "+2/0", "above_valence_band_eV": 0.44, "below_conduction_band_eV": 1.33}]}, "ground_state": {"method": "r²SCAN", "program": "our DFT code", "energy_above_hull_meV_per_atom": 0, "magnetic_order": "none"}, "notes_on_the_results": {"notes": ["VASP then ran DD-RSH-CAM on three of the defect's structures and on the perfect cell, with the atoms held. Those are the states that were stable in r²SCAN or might become so, and the hybrid hasn't tested any other charge. The valence-band top is the perfect cell's highest level, moved by r²SCAN's step from its k-point to the true top, and the gap of 1.8 eV is DD-RSH-CAM's by our DFT code. These values leave out spin–orbit coupling, which narrows the ground state's gap by 0.20 eV. DD-RSH-CAM's share of exact exchange falls from 100% at short range to 13% at long range, which is the inverse of the crystal's electronic permittivity, and is half way between at 0.3 Å. Where a band edge is made of f levels, DD-RSH-CAM's gap can be far too wide. In our tests of CeO₂ and ThO₂, whose f shells are empty, it is 5.0 and 7.3 eV, where HSE06 gives 3.6 and 6.1.", "As the Fermi level rises through the gap, the defect's charge goes from +2 to 0. (+2/0) lies 0.44 eV above the valence-band top and 1.33 eV below the conduction-band bottom. It takes more than one electron at once, but there the charge +1 lies 0.05 eV higher, so near that a negative U isn't shown. No negative state was found to be stable in the gap.", "Counting from the valence-band top, the study from r²SCAN's energies, in HSE06's gap of 1.6 eV, has (+2/0) at 0.35 eV. That puts (+2/0) 1.26 eV below HSE06's conduction-band bottom.", "At a charge of 0, it has 2 Se at 2.35 Å and 2 Th at 2.84 Å. At a charge of +2, it has 3 Se at 2.34 to 2.48 Å and 1 Th at 2.83 Å.", "Much of the conduction-band bottom lies on Th, whose 5f levels r²SCAN misplaces, so the defect's levels are less sure than usual."], "on_the_method": {"known_error": "This sort of defect wasn't checked systematically, but donors' levels deeper than 0.1 eV were 0.4 eV from measured ones on average, and anion vacancies' 0.2 eV."}}, "run_times": {"this_property": ["Our DFT code, r²SCAN DFPT permittivity and Born charges with their ground state (6 atoms, 192 k-points, further k-points of its own for the field's response): 30 s on 4 vCPUs (AMD EPYC).", "Our DFT code, RPA@r²SCAN dielectric matrix at one q-point with its ground state (6 atoms, 4 k-points, 1,035 empty bands, 150 eV screening cutoff): 7 s on 16 vCPUs (AMD EPYC).", "Our DFT code, DD-RSH-CAM single point (6 atoms, 128 k-points): 18 s on 16 vCPUs (AMD EPYC).", "Our DFT code, r²SCAN single point (6 atoms, 72 k-points): 6 s on 4 vCPUs (AMD EPYC).", "Our DFT code, HSE06 single point (6 atoms, 128 k-points): 35 s on 16 vCPUs (AMD EPYC).", "Our DFT code, r²SCAN single point with band energies (6 atoms, 144 k-points, bands at 4 k-points): 7 s on 4 vCPUs (AMD EPYC).", "Our DFT code, r²SCAN DFPT Γ-point phonons, permittivity and Born charges with their ground state (6 atoms, 192 k-points, further k-points of its own for the field's response): 34 s on 16 vCPUs (AMD EPYC).", "pydefect, finite-size charge corrections, 21 runs: 2 to 3 s each on 4 vCPUs, summing to 51 s.", "Its runs, timed or not, include those on the perfect crystal, and the semilocal search for the defect's structures."]}}